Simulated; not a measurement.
{"formula": "PdAg2Zn5", "space_group": "I4/mmm", "property": "optical response and colour of a metal", "method": {"name": "r²SCAN", "program": "dft", "known_error": "In our tests on 21 metals, its reflectance near 633 nm missed the measured one by 4 percentage points in the median, but by 19 to 28 in copper, TiN and AuAl₂, and in an earlier test by 38 in VN."}, "notes": ["The spectrum is that of independent particles, without local fields or spin–orbit coupling. The free electrons' damping isn't calculated, but taken as 0.1 eV. The transitions between bands are smeared by 0.1 eV, and their lifetimes, which would smooth peaks and dips, are left out.", "A reflectance is a flat surface's at normal incidence, and the colour is that of its mirror reflection in daylight. They and ε are means over polarisations. The film is free-standing and has that mean ε, and the sunlight is AM1.5G. The sphere is far smaller than the wavelength, and a value for a range is a mean over photon energy.", "r²SCAN puts the filled d bands of Ag too high, so any transitions from them begin too low, in a true metal by some tenths of an eV.", "The lowest plasmon is taken as the first energy at which ε₁ rises through zero with an ε₂ under 2, or under 5 if that zero is sharp. The strongest peak of energy loss can lie far higher. Over 8 eV ε₁ often grazes zero, so the plasmon can be many eV wide, and another zero could have counted. Its energy hasn't been tested against measurement."], "structure": {"cell": {"a": 4.027, "c": 14.527}, "sites": [["Pd", "2a", 0, 0, 0], ["Ag", "4e", 0, 0, 0.2465], ["Zn", "2b", 0, 0, 0.5], ["Zn", "8g", 0, 0.5, 0.119]], "relaxed_in": "r²SCAN", "starting_structure": "a calculated one from the Alexandria database"}, "values": {"unscreened_plasma_energy_of_free_electrons_eV": 8.16, "least_unscreened_plasma_energy_over_polarisations_eV": 7.43, "polarisation_of_plasmon_and_onset": "across c", "lowest_plasmon_eV": 10.93, "interband_onset_eV": null, "reflectance_percent": {"450 nm": 60, "550 nm": 65, "633 nm": 69, "650 nm": 71}, "permittivity_at_633_nm": {"ε1": -11, "ε2": 12}, "interband_ε2": {"0.5 eV": 62, "0.75 eV": 30, "1 eV": 17, "1.25 eV": 9.5, "1.5 eV": 7.7, "2 eV": 11, "3 eV": 9.1, "5 eV": 4.8}, "plasmonic_quality_−ε1/ε2_at_633_nm": 0.96, "colour_CIELAB": {"L*": 85, "a*": 1, "b*": 5, "C*": 5}, "sunlight_absorbed_by_an_opaque_piece_percent": 22, "daylight_through_a_10_nm_film_percent": 31, "width_of_hyperbolic_range_eV": 0.0, "absorption_of_a_small_sphere_in_water_um2_per_um3": {"400 to 700 nm": 21, "700 to 1350 nm": 2.0}, "mean_interband_ε2_from_800_to_2500_nm": 22}, "ground_state": {"method": "r²SCAN", "program": "dft", "energy_above_hull_meV_per_atom": 28, "magnetic_order": "none"}, "notes_on_the_results": {"notes": ["The free electrons' plasma energy is 8.16 eV (8.5 across c and 7.4 along c). The plasmon is given for light polarised across c, where the crystal conducts best. With the transitions between bands, the lowest plasmon lies at 10.93 eV, where that polarisation's ε₁ rises through zero and ε₂, with the free electrons' part, is 1.6.", "Up to 8 eV, the mean ε₂ of the transitions between bands has a local peak of 11 at 2.2 eV. For light polarised across c, the ε₂ of the transitions between bands is already over 1 at 0.3 eV, the lowest energy that is looked at, so no onset is given. A clear window, in which it stays under 1 just above the plasmon, is looked for only where the plasmon lies under 5 eV.", "The absorption of a small sphere of it in water has no strong, clear peak between 0.5 and 5 eV, but rises to 109 μm² per μm³ by 5 eV. The sphere's plasmon needs ε₁ near −3.5 and a small ε₂."]}, "run_times": {"this_property": ["r²SCAN single point with independent-particle optics (8 atoms, 512 k-points, 102 bands, k·p interpolation between the k-points): 58 s on 4 vCPUs (AMD EPYC)."]}}